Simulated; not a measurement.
{"formula": "GdTiO3Cl", "space_group": "C2/m", "property": "magnetic ground state among collinear orders", "method": {"name": "r²SCAN", "program": "dft", "known_error": "On compounds whose moments are Gd's in our tests, it told rightly whether a magnet has a net moment or is an antiferromagnet in 74 of 88, and gave a net moment to 14 of the 68 antiferromagnets. Its competing phases and elements may have used any of our builds. Put on one zero, their energies agreed within 0.13 meV per atom in nine of ten, but about one magnetic run in fifty ended in another state."}, "notes": ["The moments are spins alone, and a site's is that within a sphere whose radius is about 0.4 of its atom's shortest bond.", "In a wide-gap oxide of Ti, V, Nb, Ta, Mo or W, the gap in r²SCAN is typically 0 to 15% below the measured edge of absorption, by our tests."], "caution": "Some of these results are doubtful; see the notes after them.", "structure": {"cell": {"a": 9.748, "b": 3.916, "c": 10.017, "beta": 106.73}, "sites": [["Gd", "4i", 0.2207, 0, 0.2048], ["Ti", "4i", 0.3799, 0, 0.5671], ["O", "4i", 0.1678, 0, 0.4378], ["O", "4i", 0.35, 0, 0.7428], ["O", "4i", 0.4228, 0, 0.3781], ["Cl", "4i", 0.1121, 0, 0.9033]], "relaxed_in": "r²SCAN", "starting_structure": "a calculated one from the Materials Project"}, "values": {"magnetic_order": "antiferromagnetic", "kind_of_order_is_decided_in_this_method": false, "net_moment_μB_per_formula_unit": 0.0, "site_moments_μB": {"Gd": [6.82, -6.82]}, "list_of_orders": [{"order": "the ground state's order (spins opposed in all of the Gd–Gd pairs at 3.92 Å, none at 5.02 Å, half at 6.10 Å and none at 6.79 Å)", "energy_meV_per_magnetic_atom": -0.4}, {"order": "spins opposed in all of the Gd–Gd pairs at 3.92 Å, none at 5.02 Å, half at 6.10 Å and all at 6.79 Å", "energy_meV_per_magnetic_atom": -0.4}, {"order": "spins opposed in all of the Gd–Gd pairs at 3.92 Å, all at 5.02 Å, half at 6.10 Å and none at 6.79 Å", "energy_meV_per_magnetic_atom": -0.3}, {"order": "spins opposed in all of the Gd–Gd pairs at 3.92 Å, all at 5.02 Å, half at 6.10 Å and all at 6.79 Å", "energy_meV_per_magnetic_atom": -0.3}, {"order": "parallel spins", "energy_meV_per_magnetic_atom": 0}]}, "ground_state": {"method": "r²SCAN", "program": "dft", "energy_above_hull_meV_per_atom": 0}, "notes_on_the_results": {"notes": ["By their coarse meshes of k-points, the list's energies can be several meV off.", "The lowest orders that were compared lie within 1 meV per magnetic atom of each other, so in this method the crystal would order only below about 10 K, if at all, unless other pairs of spins couple more strongly.", "The magnetic order is undecided, since the lowest states are too close to rank with confidence. One of them has a net moment of 7.0 μB per formula unit, and the values are for another. Spins are opposed in all of the Gd–Gd pairs at 3.92 Å and in half at 4.73 Å. The spins form alternating (1 1 −1) layers, 3.5 Å apart.", "This is the lowest state found from 12 collinear starts. The list's distances and energies, per Gd, are from rougher runs with fewer k-points, on the structure relaxed from parallel spins. With the full k-points, and relaxed only where that promised a gain, this state lies 0.4 meV per Gd below parallel spins. Relaxing this order promised next to no gain, so its structure is the one to which the parallel start relaxed. The gap depends on the order: in r²SCAN and on the same k-points, another state, with a net moment of 7.0 μB per formula unit, has a gap that is 0.07 eV narrower. The list leaves out further states, from 0.0 up."]}}